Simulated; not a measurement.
{"formula": "Ba3P2Se8", "space_group": "P2_1/c", "property": "relaxed structure and formation energy", "method": {"name": "r²SCAN+rVV10", "program": "dft"}, "notes": ["A learned potential took the relaxation's first steps, and DFT finished it. No distortion of lower symmetry was looked for, except any that an order of spins or orbitals brings, so the crystal may be unstable against one.", "The hull is built from a list of measured and predicted phases of these elements, in the same method. Most of those were relaxed by a learned potential and then loosely by DFT, which in a few left the potential's cell as it was.", "A label such as Ba1 counts that element's sites, in the structure's order.", "The formation energy is relative to bcc Ba, black P (measured enthalpies usually start from red P or else from white P, which lies higher) and trigonal Se.", "The gap in r²SCAN+rVV10 is typically 20 to 30% too narrow, by our tests."], "caution": "Some of these results are doubtful; see the notes after them.", "structure": {"cell": {"a": 18.019, "b": 6.888, "c": 12.241, "beta": 89.69}, "sites": [["Ba", "4e", 0.0783, 0.0083, 0.1478], ["Ba", "4e", 0.2545, 0.0682, 0.4719], ["Ba", "4e", 0.4231, 0.516, 0.3271], ["P", "4e", 0.1389, 0.5459, 0.3326], ["P", "4e", 0.3619, 0.0206, 0.1673], ["Se", "4e", 0.0695, 0.716, 0.8975], ["Se", "4e", 0.0908, 0.2309, 0.8927], ["Se", "4e", 0.1248, 0.5472, 0.1537], ["Se", "4e", 0.2486, 0.5856, 0.409], ["Se", "4e", 0.2513, 0.1429, 0.2005], ["Se", "4e", 0.3781, 0.7345, 0.0913], ["Se", "4e", 0.4199, 0.0098, 0.326], ["Se", "4e", 0.421, 0.2345, 0.0646]], "relaxed_in": "r²SCAN+rVV10", "before_relaxation": {"source": "a calculated one from the Materials Project", "space_group": "P2_1/c", "cell": {"a": 18.339, "b": 6.993, "c": 12.433, "beta": 90.03}, "sites": [["Ba", "4e", 0.0775, 0.0073, 0.1501], ["Ba", "4e", 0.2534, 0.0649, 0.4728], ["Ba", "4e", 0.4235, 0.5156, 0.3268], ["P", "4e", 0.1393, 0.5439, 0.334], ["P", "4e", 0.3611, 0.0203, 0.1676], ["Se", "4e", 0.0709, 0.7184, 0.8982], ["Se", "4e", 0.0909, 0.23, 0.8948], ["Se", "4e", 0.1236, 0.5446, 0.1559], ["Se", "4e", 0.2488, 0.5827, 0.4094], ["Se", "4e", 0.2514, 0.1427, 0.2004], ["Se", "4e", 0.3779, 0.7356, 0.0916], ["Se", "4e", 0.4193, 0.0091, 0.3254], ["Se", "4e", 0.4196, 0.2336, 0.0657]]}}, "values": {"formation_energy_eV_per_atom": -1.307, "energy_above_hull_meV_per_atom": 7, "cohesive_energy_eV_per_atom": 4.03, "band_gap_eV": 1.5, "gap_is_direct": true, "least_direct_gap_eV": 1.5, "density_g_per_cm3": 4.83, "volume_Å3_per_atom": 29.22, "magnetic_order": "none", "dimensions_of_bonding": 3, "is_polar": false, "nearest_neighbours_Å": {"P–Se": 2.2, "Ba–Se": 3.29}, "neighbours": {"Ba1 and Ba3": "9 Se at 3.29 to 3.81 Å [more Se from 4.20 Å]", "Ba2": "10 Se at 3.32 to 3.97 Å", "P1 and P2": "4 Se at 2.20 to 2.22 Å", "Se1 and Se8": "1 P at 2.21 Å and 4 Ba at 3.32 to 3.97 Å", "Se2 and Se7": "1 P at 2.21 to 2.22 Å and 4 Ba at 3.38 to 3.50 Å", "Se3": "1 P at 2.21 Å and 3 Ba (1 at 3.29, 1 at 3.32 and 1 at 3.81 Å)", "Se4, Se5 and Se6": "1 P at 2.20 to 2.21 Å and 3 Ba at 3.32 to 3.75 Å"}, "shortest_distances_of_other_pairs_Å": {"Ba–P": 3.88}, "lowest_mixture_of_other_formulas": [{"formula": "Ba2P2Se6", "space_group": "P2_1/c", "share_of_atoms": 0.769, "formation_energy_eV_per_atom": -1.215, "structure_is_from": "the Materials Project"}, {"formula": "BaSe3", "space_group": "P-42_1m", "share_of_atoms": 0.154, "formation_energy_eV_per_atom": -1.266, "structure_is_from": "the Materials Project"}, {"formula": "BaSe", "space_group": "Fm-3m", "share_of_atoms": 0.077, "formation_energy_eV_per_atom": -2.395, "structure_is_from": "the Materials Project"}], "energy_above_that_mixture_meV_per_atom": 7}, "notes_on_the_results": {"notes": ["Through its 9 Se, Ba1 shares faces with 3 Ba, edges with 3 Ba and 4 P, and corners with 8 Ba and 1 P. Through its 10 Se, Ba2 shares faces with 4 Ba, edges with 2 Ba and 4 P, and corners with 8 Ba and 2 P. Through its 9 Se, Ba3 shares faces with 4 Ba, edges with 2 Ba and 4 P, and corners with 8 Ba and 1 P. Through its 4 Se, each P shares edges with 6 Ba, and corners with 2 Ba.", "Learned potentials relaxed some other structures of this formula and put them higher, and DFT didn't calculate them, so one may still be lower. The nearest is in space group P-3m1, and is estimated to lie about 20 meV per atom higher.", "The relaxed crystal is itself among the listed phases, one from the Materials Project, and the Materials Project or the COD lists a sample in its space group.", "No moments survive from a start with parallel spins.", "The band gap is direct, at Γ."], "on_the_method": {"known_error": "On compounds with a large volume per atom in our tests, it missed measured formation enthalpies by 0.06 eV per atom and volumes by 1.7% on average. Its competing phases and elements may have used any of our builds. Put on one zero, their energies agreed within 0.13 meV per atom in nine of ten, but about one magnetic run in fifty ended in another state."}}, "run_times": {"relaxation_and_ground_state": ["The learned potential PET-MAD, first guess at the structure, which DFT may not use (52 atoms): 16 s on 4 vCPUs (AMD EPYC).", "r²SCAN+rVV10 single point, 2 runs (52 atoms): 30 s (8 k-points, spin-polarised) and 37 s (30 k-points) on 16 vCPUs (AMD EPYC).", "r²SCAN+rVV10 relaxation (52 atoms, 8 k-points, 6 steps): 35 s on 16 vCPUs (AMD EPYC).", "r²SCAN+rVV10 single point with band energies, 2 runs (52 atoms, 8 k-points): 18 s (bands at 5 k-points) and 57 s (bands at 32 k-points) on 16 vCPUs (AMD EPYC).", "Together these used 48 vCPU-minutes."]}}